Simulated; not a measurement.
{"formula": "Lu2Ge2O7", "space_group": "P-1", "property": "band gap", "method": {"name": "HSE06, without phonons or spin–orbit coupling, but for the values that name the coupling", "program": "dft", "known_error": "In our tests on crystals other than halides to which it gave 4 to 6 eV, HSE06 missed 14 measured band gaps by 0.4 eV on average, nearly always too narrow, and 28 edges of absorption by as much, either way."}, "notes": ["Coordinates of k are in the reciprocal axes of the conventional cell."], "structure": {"cell": {"a": 6.777, "b": 6.727, "c": 11.881, "alpha": 94.25, "beta": 95.23, "gamma": 93.21}, "sites": [["Lu", "2i", 0.0313, 0.3315, 0.116], ["Lu", "2i", 0.0834, 0.0819, 0.3701], ["Lu", "2i", 0.311, 0.8262, 0.1277], ["Lu", "2i", 0.3604, 0.2603, 0.6264], ["Ge", "2i", 0.1548, 0.6132, 0.3892], ["Ge", "2i", 0.1717, 0.1495, 0.8888], ["Ge", "2i", 0.4177, 0.7628, 0.6249], ["Ge", "2i", 0.491, 0.6721, 0.85], ["O", "2i", 0.0028, 0.3382, 0.9144], ["O", "2i", -0.0006, 0.0266, 0.1905], ["O", "2i", 0.0323, 0.2278, 0.5727], ["O", "2i", 0.0715, 0.3922, 0.3088], ["O", "2i", 0.2416, 0.94, 0.618], ["O", "2i", 0.2321, 0.0958, 0.0286], ["O", "2i", 0.3014, 0.7791, 0.3173], ["O", "2i", 0.3026, 0.7272, 0.9341], ["O", "2i", 0.3041, 0.5646, 0.511], ["O", "2i", 0.3243, 0.4838, 0.1146], ["O", "2i", 0.3715, 0.2186, 0.8181], ["O", "2i", 0.3724, 0.5606, 0.715], ["O", "2i", 0.3794, 0.1725, 0.4492], ["O", "2i", 0.4267, 0.1287, 0.2302]], "relaxed_in": "r²SCAN", "starting_structure": "a calculated one from the Open Quantum Materials Database"}, "values": {"band_gap_eV": 5.46, "gap_type": "indirect", "valence_top_at": "zone-boundary point k = (0.5, −0.5, 0)", "conduction_bottom_at": "Γ", "least_direct_gap_eV": 5.55, "least_direct_gap_at": "Γ", "band_gap_with_spin_orbit_eV": 5.44}, "ground_state": {"method": "r²SCAN", "program": "dft", "energy_above_hull_meV_per_atom": 52, "band_gap_eV": 4.3, "magnetic_order": "none"}, "notes_on_the_results": {"notes": ["The gap with spin–orbit coupling is HSE06's, less the 0.02 eV that the coupling takes from the gap in r²SCAN on this structure.", "The remaining notes are on the crystal's structure and ground state.", "The crystal lies 52 meV per atom above another structure of this formula, one built by analogy with a form of Ho₂Ge₂O₇, in space group Fd-3m.", "Another structure of this formula, a measured one (COD 1563634) in space group P4_12_12, lies 34 meV per atom below the crystal."]}, "run_times": {"this_property": ["HSE06 single point with band energies (44 atoms, 12 k-points, bands at 8 k-points): 1.8 min on 16 vCPUs (Intel Xeon).", "r²SCAN+SOC single point with band energies (44 atoms, 18 k-points, with a search for the band edges over many further k-points): 85 s on 16 vCPUs (AMD EPYC).", "Together these used 51 vCPU-minutes.", "Of these, the runs added for a study of the band edges with spin–orbit coupling (methods run: r²SCAN+SOC) used 23 vCPU-minutes.", "A calculation may also rest on runs that weren't added for it."]}}